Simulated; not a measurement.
{"formula": "C12H8S4", "space_group": "P-1", "property": "band gap", "method": {"name": "HSE06, without phonons or spin–orbit coupling, but for the values that name the coupling", "program": "dft", "known_error": ""}, "notes": ["HSE06's band edges were sought on its k-mesh, at points where the ground state's bands lie at or near their edges, and where its own levels pointed to a narrower gap. So a place that symmetry doesn't fix is usually taken from those bands, and is only rough.", "Coordinates of k are in the reciprocal axes of the conventional cell."], "values": {"band_gap_eV": 3.18, "gap_type": "indirect", "valence_top_at": "Γ", "conduction_bottom_at": "zone-boundary point k = (0.5, 0, 0)", "least_direct_gap_eV": 3.26, "least_direct_gap_at": "near k = (0.32, −0.02, 0.02)", "band_gap_with_spin_orbit_eV": 3.18}, "structure": {"cell": {"a": 6.984, "b": 7.218, "c": 7.171, "alpha": 113.6, "beta": 95.82, "gamma": 116.98}, "sites": [["C", "2i", 0.0437, 0.1347, 0.3277], ["C", "2i", 0.0969, 0.3129, 0.5354], ["C", "2i", 0.1967, 0.065, 0.282], ["C", "2i", 0.3021, 0.4222, 0.6993], ["C", "2i", 0.3997, 0.1696, 0.4447], ["C", "2i", 0.4541, 0.3468, 0.6548], ["H", "2i", 0.0211, 0.6315, 0.4257], ["H", "2i", 0.1183, 0.9521, 0.7972], ["H", "2i", 0.1569, 0.9258, 0.1209], ["H", "2i", 0.5183, 0.1135, 0.4101], ["S", "2i", 0.28, 0.5261, 0.1513], ["S", "2i", 0.3668, 0.6675, 0.9499]], "relaxed_in": "r²SCAN+rVV10", "starting_structure": "a measured one from the Crystallography Open Database"}, "ground_state": {"method": "r²SCAN+rVV10", "program": "dft", "energy_above_hull_meV_per_atom": 177, "band_gap_eV": 2.32, "magnetic_order": "none"}, "notes_on_the_results": {"notes": ["Spin–orbit coupling doesn't change the gap in r²SCAN on this structure, and so is taken not to change HSE06's."]}, "run_times": {"this_property": ["HSE06 single point with band energies (24 atoms, 48 k-points, bands at 5 k-points): 26 s on 16 vCPUs (AMD EPYC).", "r²SCAN single point, 2 runs (24 atoms): 5 s (48 k-points) and 9 s (150 k-points) on 16 vCPUs (AMD EPYC).", "r²SCAN single point with band energies, 2 runs (24 atoms, 48 k-points): 7 s (bands at 29 k-points) and 9 s (bands at 113 k-points) on 16 vCPUs (AMD EPYC).", "r²SCAN+SOC single point with band energies (24 atoms, 48 k-points, with a search for the band edges over many further k-points): 16 s on 16 vCPUs (AMD EPYC).", "Together these used 19 vCPU-minutes.", "Of these, the runs added for a study of the band edges with spin–orbit coupling (methods run: r²SCAN, r²SCAN+SOC) used 12 vCPU-minutes.", "A calculation may also rest on runs that weren't added for it."]}}